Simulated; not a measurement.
{"property": "capture of carriers at a defect's level", "host": "Hf₀.₅Zr₀.₅O₂ in hafnia's polar orthorhombic form, with Hf and Zr in alternate (001) planes", "formula": "HfZrO4", "space_group": "Pc", "defect": "La on a site of Zr next to Y on a site of Hf", "symbol": "La_Zr–Y_Hf", "level": "(+2/+1)", "series": ["Capture at the levels of La_Zr–Y_Hf in Hf₀.₅Zr₀.₅O₂ in hafnia's polar orthorhombic form, with Hf and Zr in alternate (001) planes", "Capture at the (+2/+1) level of La_Zr in Hf₀.₅Zr₀.₅O₂ in hafnia's polar orthorhombic form, with Hf and Zr in alternate (001) planes, alone and with a neighbouring defect", "Capture at the (+2/+1) level of Y_Hf in Hf₀.₅Zr₀.₅O₂ in hafnia's polar orthorhombic form, with Hf and Zr in alternate (001) planes, alone and with a neighbouring defect"], "method": "Every value is calculated by DFT, and not measured, in our plane-wave PAW DFT code. Each is under its method's name: the screened hybrid HSE06; DD-r²SCAN, which is r²SCAN with a share of 1/ε∞ = 0.205 of unscreened exact exchange; the middle-range hybrid HISS; or plain r²SCAN, whose gap is too narrow. The cell has 144 sites, on r²SCAN's lattice, with one mean-value k-point and smooth cutoffs centred on 510 eV (HSE06 and HISS) and 540 eV (DD-r²SCAN and r²SCAN). Each charge's start came from a search of many sites, shapes and spins in r²SCAN and HSE06, on an earlier build. HSE06 relaxed those starts. To find two states that a downhill path joins, one charge's structure is then given the other charge and relaxed. Each method relaxed both states at those spins, and followed each along the line through the minima, with closed shells kept unpolarised. Lower electronic states were searched for at both minima's structures, and not at the other points. The points take a looser SCF tolerance than the default, which moved a test's energy by under 0.2 meV. Where the carrier leaves its orbital on the defect, the difference of the two curves is extended as a straight line. Levels have Kumagai and Oba's correction (Phys. Rev. B 89, 195205), and count from that method's own band edges. The ions beyond the cell are added, as a second vibration that a point charge displaces, to the relaxation energies, Huang–Rhys factors, light, barriers and cross-sections. Cross-sections follow Alkauskas, Yan and Van de Walle (Phys. Rev. B 90, 075202), on each method's anharmonic curves. All take HSE06's electron–phonon coupling with the bands within 26 meV of the edge, uncorrected for the cell's charge, and a point charge's Sommerfeld factor at HSE06's harmonic mean mass. That analysis is by our own code. There is no spin–orbit coupling, dispersion term, vibrational entropy or narrowing of the gap by vibrations.", "lab_check": {"result": "This kind missed most of the marks that were set before it was compared with measurements. Only its levels passed. The figures are HSE06's, mostly for Si, Ge and GaN, and no gate oxide or silicon nitride was checked.", "levels": "Passed in HSE06 and DD-r²SCAN, and missed in the other two. 55 of 57 were found, and missed by 0.13 eV on average (10% of the gap), and by up to 0.67. DD-r²SCAN's missed by 0.13, HISS's by 0.18 and r²SCAN's by 0.28. Differences within a host missed by 0.14 eV, which is 90% of their mean size, though those over 0.2 eV had the right sign in 93% of pairs. The only three in oxides (Ga₂O₃ and ZnO) were all about 0.4 eV too shallow (34 to 71% of their depth). HSE06's gaps of GaN and AlN are 8% too narrow, and the other hybrids' 5 to 16% too wide. Oxides' gaps may be further off.", "relaxation_energies": "Missed. 20 were too large by 0.17 eV on average (53% of the measured mean), as an offset and not a factor, and the other hybrids' were larger still. In GaN about 0.07 eV of that comes from how the measured ones are defined. Changes within a host were good to 28%, and those over 0.1 eV had the right sign in 96% of pairs. Ten phonon energies were 37% too low, largely as they leave out the ions beyond the cell.", "light": "Missed. All 16 energies were too low, by 0.45 eV on average (17%; DD-r²SCAN's missed by 12% and HISS's by 11%) and by up to 1.3 in ZnO, though changes over 0.2 eV within a host all had the right sign. Ten widths in GaN were within 11% on average, but their order was unreliable.", "cross_sections": "Missed badly. 30 of 44 got a value. The 16 that release under three times their relaxation energy were off by a median factor of 10, and by up to 10⁵. The other 14 were off by a median factor of about 6,000, and by up to 10¹⁰ or more, nearly all too low, as were all 7 at attractive centres.", "barriers": "Missed. The cross-sections' own had a value for only 11, which missed by 0.02 eV on average, or as much as their size. Of the 16 classical barriers on the curves, 8 were under 0.1 eV, and the rest were 0.12 to 2.3 eV. So a high barrier or a small cross-section here doesn't show that the real capture is slow."}, "known_error": "A random sample, of 69 levels of 25 defects, was repeated in HSE06 in a cell about twice as large, at one k-point. In gaps over 2 eV the levels moved by 0.3% of the gap on average, the relaxation energies by 1.5% of their mean and the barriers by 5% of theirs. In narrower gaps those were 1.3%, 7% and 27%, the last mostly in a few cases. Cross-sections typically moved under twofold, but at worst by over 10⁵ (in Ge). By the later, fuller set of those repeats, about one in nine distances between the minima, and one in seven Huang–Rhys factors, moved by 10% or more. Searching 26 crossings in all coordinates changed their barriers by about 20% of their mean, and lowered 5 by over 0.1 eV. In a small cell, VASP's HSE06 repeated 172 sums of the two relaxation energies to 0.3% of their mean in the wider gaps, and to 0.5% in the narrower. In one more it ended in another electronic state, and was 55% higher. A barrier that rests on an extended curve is rough. Searching 61 defects again, with three times the random moves, found a lower state at 7 of their 183 stable charges (4%).", "definitions": "Q is the mass-weighted distance along the straight line from the higher charge's minimum (x = 0) to the lower's (x = 1). A charge's relaxation energy is its energy at the other's structure above its own minimum. Its phonon energy is from the cell's curvature along Q about that minimum, and its Huang–Rhys factor counts the phonons in its relaxation. A barrier on the curves is the least classical energy at which the two states meet, with the carrier at its band's edge. Tunnelling or a crossing off the line can make a real activation energy far lower, and a repulsive centre's field adds to it. Marcus's is (released − λ)²/4λ, for the mean relaxation energy λ, where the two are within twofold. A capture is inverted if it releases more than the final charge's relaxation energy. Light's energies are vertical ones, between the level and that band's edge. They're given where they lie in the gap and both charges keep the carrier on the defect, and don't show that it glows. A width is at half height, for a Gaussian. It takes one vibration along the line for all those in the cell, and so is narrower than they would give wherever soft and stiff ones both take part. A cross-section is for direct capture by many phonons alone, into one final structure, and is the coefficient over √(3kT/m), with the density-of-states mass. It leaves out capture through excited or hydrogen-like states, other vibrations, Auger capture and light, so a real one can be far larger. The carrier is taken to be in its band, though many oxides trap holes by themselves. A host's atom between the sites, with an empty site beside it, has sometimes just swung aside by about 1 Å, with its bonds whole. A small v is a vacancy.", "notes_with_values_in_HSE06_unless_they_name_another_method": ["In this host HSE06 traps a hole with no defect, about 0.35 eV from its band's edge. So a defect binds one only by as much as its level is deeper than that.", "Some of these results are doubtful; see the notes after them."], "band_gap_eV": {"HSE06": 5.62, "DD-r²SCAN": 6.33, "HISS": 6.49, "r²SCAN": 4.47}, "level_above_valence_band_eV": {"HSE06": 0.48, "DD-r²SCAN": 0.87, "HISS": 0.99, "r²SCAN": -0.12}, "distance_between_the_minima_u½Å": {"HSE06": 3.01, "DD-r²SCAN": 3.12, "HISS": 3.17, "r²SCAN": 2.56}, "longest_move_of_an_atom_Å": {"HSE06": 0.24, "DD-r²SCAN": 0.19, "HISS": 0.17, "r²SCAN": 0.21}, "part_of_each_relaxation_energy_from_ions_beyond_the_cell_eV": 0.29, "states": [{"charge": 2, "net_spin_μB": 2, "structure_in_HSE06": "One La lies on a 7-fold site of Zr, with 8 O at 2.27 to 2.70 Å. One Y lies on a 7-fold site of Hf, with 7 O at 2.19 to 2.35 Å. Those two atoms are 3.83 Å apart. Of the host's other atoms, these have drawn together: O–O from 2.53 to 1.45 Å and Zr–O from 3.23 to 2.27 Å.", "relaxation_is_a_rough_one_from_an_extended_curve_in": "HSE06, DD-r²SCAN and r²SCAN", "relaxation_energy_eV": {"HSE06": 1.06, "DD-r²SCAN": 1.17, "HISS": 1.32, "r²SCAN": 0.83}, "phonon_energy_meV": {"HSE06": 29, "DD-r²SCAN": 29, "HISS": 30, "r²SCAN": 25}, "Huang_Rhys_factor": {"HSE06": 31.0, "DD-r²SCAN": 34.0, "HISS": 38.0, "r²SCAN": 26.0}}, {"charge": 1, "net_spin_μB": 1, "structure_in_HSE06": "One La lies on a 7-fold site of Zr, with 8 O at 2.27 to 2.72 Å. One Y lies on a 7-fold site of Hf, with 7 O at 2.19 to 2.33 Å. Those two atoms are 3.79 Å apart. Of the host's other atoms, these have drawn together: O–O from 2.53 to 1.45 Å and Zr–O from 3.23 to 2.26 Å.", "relaxation_energy_eV": {"HSE06": 1.34, "DD-r²SCAN": 1.35, "HISS": 1.44, "r²SCAN": 0.98}, "phonon_energy_meV": {"HSE06": 31, "DD-r²SCAN": 31, "HISS": 32, "r²SCAN": 31}, "Huang_Rhys_factor": {"HSE06": 37.0, "DD-r²SCAN": 38.0, "HISS": 39.0, "r²SCAN": 26.0}}], "electron_capture": {"reaction": "La_Zr–Y_Hf(+2) + e⁻ → La_Zr–Y_Hf(+1)", "centre": "attractive", "energy_released_eV": {"HSE06": 5.13, "DD-r²SCAN": 5.46, "HISS": 5.5, "r²SCAN": 4.59}, "barrier_rests_on_an_extended_curve_in": "HSE06, DD-r²SCAN, HISS and r²SCAN", "barrier_on_the_curves_eV": {"HSE06": "over 2.5", "DD-r²SCAN": "over 2.5", "HISS": "over 2.5", "r²SCAN": "over 2.5"}, "Marcus's_barrier_eV": {"HSE06": "over 2.5", "DD-r²SCAN": "over 2.5", "HISS": "over 2.5", "r²SCAN": "over 2.5"}, "emitted_light_eV": {"HSE06": 3.79, "DD-r²SCAN": 4.11, "HISS": 4.06, "r²SCAN": 3.61}, "its_width_at_0_K_eV": {"HSE06": 0.58, "DD-r²SCAN": 0.56, "HISS": 0.57, "r²SCAN": 0.47}, "doubts_on_the_cross_section": "In HSE06 the capture releases over three times its relaxation energy, where one vibration gives far too little, and other routes usually take over. The coupling along the line is very weak, as it is where symmetry forbids it, so other vibrations, or a band just past the edge, may carry the capture. An attractive centre often captures much faster through its hydrogen-like states.", "direct_multiphonon_cross_section_at_300_K_cm²": {"HSE06": "under 1e-24", "DD-r²SCAN": "under 1e-24", "HISS": "under 1e-24", "r²SCAN": "under 1e-24"}, "in_HSE06": {"coupling_eV_per_u½Å": 0.0017, "coupling_taken_at": "La_Zr–Y_Hf(+2)", "Sommerfeld_factor_at_300_K": 18.0}}, "hole_capture": {"reaction": "La_Zr–Y_Hf(+1) + h⁺ → La_Zr–Y_Hf(+2)", "centre": "repulsive", "energy_released_eV": {"HSE06": 0.48, "DD-r²SCAN": 0.87, "HISS": 0.99, "r²SCAN": -0.12}, "barrier_rests_on_an_extended_curve_in": "DD-r²SCAN and r²SCAN", "barrier_on_the_curves_eV": {"HSE06": 0.09, "DD-r²SCAN": 0.02, "HISS": 0.02}, "Marcus's_barrier_eV": {"HSE06": 0.11, "DD-r²SCAN": 0.03, "HISS": 0.03, "r²SCAN": 0.29}, "absorbed_light_that_frees_the_carrier_eV": {"HSE06": 1.83, "DD-r²SCAN": 2.22, "HISS": 2.43, "r²SCAN": 0.86}, "direct_multiphonon_cross_section_at_300_K_cm²": {"HSE06": 1.5e-17, "DD-r²SCAN": 2.2e-16, "HISS": 2e-16, "r²SCAN": 3.9e-21}, "its_range_among_the_hybrids_in_decades": 1.2, "in_HSE06": {"coupling_eV_per_u½Å": 0.031, "coupling_taken_at": "La_Zr–Y_Hf(+2)", "Sommerfeld_factor_at_300_K": 0.016, "coefficient_at_300_K_cm³_per_s": 1.1e-10, "cross_section_cm²": {"150 K": 1.4e-18, "450 K": 4.8e-17}, "its_activation_energy_near_300_K_eV": 0.08}}, "agreement_between_methods": {"the_level_lies": {"in the gap's lower half": "HSE06, DD-r²SCAN and HISS", "outside the gap": "r²SCAN"}, "the_lower_barrier_on_the_curves_is": {"the hole's": "HSE06, DD-r²SCAN, HISS and r²SCAN"}, "the_electron's_capture_is": {"inverted": "HSE06, DD-r²SCAN, HISS and r²SCAN"}, "the_hole's_capture_is": {"not inverted": "HSE06, DD-r²SCAN, HISS and r²SCAN"}, "range_of_λ_among_the_hybrids_as_percent_of_its_mean": 14}, "atoms_in_HSE06": {"orbital_that_takes_the_carrier": "By Löwdin's projections at x = 0.5 and one k-point, which can make like atoms differ, it has 56% on O15 (mostly p) and 18% on O12 (mostly p), and 6% on the half of the atoms that is furthest from the defect.", "bonds_and_near_distances_that_change_most_Å_from_+2_to_+1": ["O12–O15 2.37 → 2.67", "O15–Zr2 2.160 → 2.029", "O12–La1 2.454 → 2.330", "Hf1–O15 2.270 → 2.154", "O13–La1 3.297 → 3.407", "O16–Zr2 2.133 → 2.238", "O15–Zr1 2.216 → 2.138"], "columns": "atom | place at x = 0, in Å from the defect's middle | move to x = 1, in Å | moments at x = 0 and 1, in μB | Bader charges likewise", "about_those_places": "The cell is periodic, and some of these atoms lie nearer to each other, or to the defect's middle, by their images in the next cell than by these places."}, "curves_in_HSE06": {"columns": "x | Q in u½Å | the cell's energy in eV above its own minimum, of La_Zr–Y_Hf(+2) | of La_Zr–Y_Hf(+1). Brackets mark a point that the curve leaves out, as one charge's electrons are changing their state there or before it, and a dash one that wasn't obtained.", "points": ["-1.61 | -4.85 | 2.616 | –", "-1.20 | -3.63 | 1.413 | –", "-0.81 | -2.42 | 0.611 | –", "-0.41 | -1.22 | 0.151 | (1.602)", "0.00 | 0.00 | 0.000 | 1.057", "0.25 | 0.75 | 0.054 | 0.594", "0.50 | 1.50 | 0.209 | 0.264", "0.75 | 2.26 | 0.444 | 0.066", "1.00 | 3.01 | (0.647) | 0.000", "1.36 | 4.10 | (0.785) | 0.141", "1.75 | 5.26 | (1.221) | 0.604", "2.13 | 6.42 | – | 1.407", "2.53 | 7.62 | – | 2.609"]}, "host_crystal": {"primitive_cell_Å": ["0.0000 5.0511 0.0000", "-0.0077 0.0000 5.0781", "5.2654 0.0000 -0.0080"], "supercell_matrix": [[-2, 1, -1], [1, -2, -1], [-1, -2, 1]], "nearest_image_Å": 12.5, "means_over_directions_in_r²SCAN": {"optical_permittivity": 4.88, "static_permittivity": 23.6, "mean_longitudinal_optical_phonon_meV": 83}, "masses_of_one_band_and_valley_in_HSE06": {"electron": {"density_of_states": 1.8, "harmonic_mean": 1.8}, "hole": {"density_of_states": 2.5, "harmonic_mean": 1.7}}}, "notes_on_the_results": {"notes_with_values_in_HSE06_unless_they_name_another_method": ["In r²SCAN the level lies outside the gap, so one of the two charges would give up its carrier to a band.", "In r²SCAN the carrier changes its orbital on the defect between the minima. The curves keep to one orbital, so barriers beyond that change are less sure.", "With no defect, this host traps two holes in HSE06 as an O–O bond, and this level is little deeper than that, if at all. "]}, "run_times": ["HSE06 relaxation and search for lower electronic states in our DFT code, 3 runs (144 atoms): 31 to 46 s each on one H100.", "HSE06 in our DFT code: both charges' relaxations, the points of both curves, and the searches for lower electronic states (144 atoms): 329 s on one H100.", "HSE06 relaxation of the perfect supercell, and band edges in the primitive cell, in our DFT code (144 atoms): 24 s on one H200.", "HSE06 electron–phonon couplings with the band edges in our DFT code (144 atoms): 116 s on one H100.", "DD-r²SCAN in our DFT code: both charges' relaxations, the points of both curves, and the searches for lower electronic states (144 atoms): 362 s on one H100.", "DD-r²SCAN relaxation of the perfect supercell, and band edges in the primitive cell, in our DFT code (144 atoms): 24 s on one H200.", "HISS in our DFT code: both charges' relaxations, the points of both curves, and the searches for lower electronic states (144 atoms): 513 s on one H100.", "HISS relaxation of the perfect supercell, and band edges in the primitive cell, in our DFT code (144 atoms): 34 s on one H200.", "r²SCAN in our DFT code: both charges' relaxations, the points of both curves, and the searches for lower electronic states (144 atoms): 1,142 s on 32 vCPUs (Intel Xeon 6975P-C).", "r²SCAN relaxation of the perfect supercell, and band edges in the primitive cell, in our DFT code (144 atoms): 17 s on 32 vCPUs (AMD EPYC)."]}